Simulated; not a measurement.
{"material": "amorphous Ge₃₉Sb₂₇Te₃₄", "family": "infrared chalcogenide glasses", "design": {"base": "Te", "second": "Ge", "second_percent": 39, "third": "Sb", "third_percent": 27, "fourth": null, "fourth_percent": 0}, "nominal_atomic_percent": {"Ge": 39.0, "Sb": 27.0, "Te": 34.0}, "method": "One cell of this glass, which learned potentials quenched from the melt and DFT then relaxed. One cell's values scatter about the glass's. The melts were cooled under a load, which was chosen to bring six trial glasses near their measured densities. So fast a quench leaves more disorder than a real glass has, and the composition may really crystallise or unmix. VASP then calculated the cells in r²SCAN+rVV10 at one k-point, without spin. A cell counts as relaxed if no force is over 0.15 eV/Å. A learned potential proposes how the ions follow a strain or a field, and directions in which it slides are pinned. That can leave one cell's modulus a fifth too high. The moduli are Voigt's averages, an upper bound. Neighbours are counted within 0.4 Å of the sum of their covalent radii but not across four-membered rings, and their means are over the atoms. The mean bond length averages each kind of bond's median. The formation energy is from the elements' crystals and molecules, whose runs had their own cutoff and k-meshes, with no correction. The electrons' responses are plain r²SCAN's. The spectrum is of independent electrons on a finer mesh, with the empty bands raised by HSE06's shift. Tauc's line is fitted where α is 100,000 to 400,000 per cm. The index is at 1550 nm, from that spectrum alone. The index leaves out the defects' absorption, below the Tauc gap or under 0.25 eV in r²SCAN. A nearly gapless cell's index can be a fifth from the others'.", "check_against_measurements": {"summary": "Against measurements on chalcogenide films and glasses, this method's mean error, and its root-mean-square error in a change, were: density 3% low and 4% (32 cases, and 1 with no value); Young's modulus 14% low and 20% (32 cases); index 7% high and 11% (18 cases); dielectric constant κ 4% high and 24% (8 cases, and 2 with no value); Tauc gap 22% low and 29% (27 cases). Over amorphous materials of all sorts, they were 1% high and 2% for 50 bond lengths, and 1% high and 13% for 53 coordination numbers. Between like materials the Tauc gap did no better than predicting no change. There were too few cases to judge dielectric constant κ. No formation energy or thermal conductivity was compared.", "properties": {"density": {"bar": "met", "least_change_taken_as_resolved": "10%"}, "Young's modulus": {"bar": "missed, with an error in a change of 20%, against a bar of 13% and 44% for predicting no change", "least_change_taken_as_resolved": "22%"}, "refractive index": {"bar": "missed, with an error in a change of 11%, against a bar of 3.5% and 22% for predicting no change", "least_change_taken_as_resolved": "13%"}, "mean bond length": {"bar": "missed, with an error in a change of 2.7% among films, against a bar of 2% and 22% for predicting no change", "least_change_taken_as_resolved": "4%"}, "mean coordination number": {"bar": "missed, with an error in a change of 13% (15% among films), against a bar of 10% and 69% for predicting no change", "least_change_taken_as_resolved": "17%"}}, "failed": {"Tauc gap, between like materials": "an error in a change of 29%, against a bar of 9% and 24% for predicting no change"}}, "atoms_in_the_cell": {"Ge": 40, "Sb": 28, "Te": 35}, "density_g_per_cm3": 5.849, "youngs_modulus_gpa": 37.303, "mean_coordination": 3.204, "mean_bond_length_angstrom": 2.727, "formation_energy_ev_per_atom": 0.101, "bulk_modulus_gpa": 27.841, "shear_modulus_gpa": 14.609, "failures": [], "structure_from_the_learned_potential": {"cubic_cell_side_angstrom": 14.571, "positions_angstrom": {"Ge": [[11.662, 10.161, 10.398], [3.327, 0.202, 3.972], [7.834, 1.753, 5.291], [0.527, 11.671, 13.457], [1.903, 13.656, 14.077], [4.619, 12.786, 3.235], [7.763, 10.58, 4.558], [6.667, 11.474, 12.26], [12.09, 3.893, 4.371], [3.114, 13.973, 11.978], [13.529, 14.134, 11.661], [3.017, 8.967, 3.476], [0.336, 11.577, 9.057], [13.158, 12.736, 6.289], [1.28, 0.845, 7.718], [6.564, 3.52, 2.028], [7.252, 1.047, 12.973], [3.843, 10.923, 4.683], [0.729, 10.504, 11.227], [9.869, 8.393, 9.947], [4.986, 4.794, 10.197], [0.995, 1.141, 0.521], [7.162, 12.828, 3.58], [10.067, 2.435, 14.348], [12.457, 11.878, 8.612], [13.377, 2.049, 11.694], [4.912, 7.876, 2.37], [3.91, 1.485, 6.074], [13.39, 1.318, 7.861], [8.312, 8.684, 3.02], [11.818, 1.882, 5.9], [4.339, 11.877, 11.359], [0.942, 9.182, 2.049], [0.646, 5.06, 2.323], [4.968, 1.087, 11.818], [13.204, 3.555, 2.157], [2.837, 1.763, 2.086], [7.209, 9.305, 13.515], [11.53, 4.337, 0.538], [2.177, 2.427, 9.555]], "Sb": [[7.503, 5.478, 7.439], [1.196, 13.988, 10.068], [13.944, 10.315, 5.276], [3.149, 9.42, 11.275], [11.879, 14.392, 0.058], [1.127, 13.934, 5.461], [12.316, 5.529, 12.821], [1.377, 6.749, 8.417], [9.366, 13.278, 7.163], [13.103, 5.685, 6.108], [13.691, 8.381, 11.207], [9.932, 8.903, 14.051], [7.879, 12.399, 9.945], [9.334, 13.527, 1.694], [4.501, 5.92, 0.613], [14.558, 7.018, 4.018], [4.06, 12.431, 0.588], [5.561, 7.16, 9.005], [12.829, 11.605, 0.454], [10.874, 7.395, 5.332], [13.522, 0.851, 2.193], [6.852, 13.981, 5.961], [1.812, 11.346, 6.491], [2.94, 4.169, 3.226], [3.298, 8.915, 8.396], [9.84, 6.095, 1.548], [5.13, 12.719, 8.909], [9.594, 4.936, 4.213]], "Te": [[5.12, 1.436, 0.905], [7.314, 9.157, 9.971], [13.148, 8.16, 14.028], [5.789, 3.347, 5.387], [1.634, 6.485, 0.312], [7.175, 13.214, 14.223], [13.732, 8.821, 7.96], [13.898, 3.429, 9.429], [11.885, 14.371, 9.536], [10.129, 6.432, 8.245], [1.368, 6.329, 11.203], [0.441, 3.153, 13.407], [10.875, 2.969, 11.793], [4.083, 3.555, 12.306], [7.375, 3.896, 9.756], [10.241, 10.914, 2.111], [9.716, 6.746, 12.086], [9.672, 10.619, 6.369], [8.648, 0.33, 10.845], [0.144, 11.794, 2.701], [2.462, 10.08, 14.565], [5.766, 10.169, 6.252], [2.682, 7.1, 5.238], [5.662, 7.252, 12.918], [6.544, 6.807, 4.065], [4.994, 0.983, 9.184], [1.665, 3.067, 5.47], [6.392, 9.889, 1.427], [8.816, 2.048, 2.867], [7.989, 4.268, 14.363], [12.004, 7.843, 2.661], [9.586, 2.507, 7.155], [10.469, 11.284, 12.51], [3.431, 4.405, 8.108], [11.206, 14.053, 4.858]]}}, "structure_relaxed_by_dft": {"cubic_cell_side_angstrom": 14.519, "positions_angstrom": {"Ge": [[11.722, 10.105, 10.236], [3.154, 0.152, 3.961], [7.743, 1.727, 5.325], [0.595, 11.518, 13.362], [1.775, 13.594, 14.068], [4.551, 12.744, 3.25], [7.726, 10.611, 4.521], [6.643, 11.391, 12.16], [12.007, 3.87, 4.328], [3.108, 13.842, 12.014], [13.396, 14.124, 11.569], [3.069, 8.805, 3.425], [0.421, 11.711, 9.023], [12.991, 12.479, 6.055], [1.432, 0.875, 7.651], [6.476, 3.446, 2.046], [7.342, 1.093, 13.032], [3.84, 10.801, 4.634], [0.831, 10.459, 11.078], [9.859, 8.325, 9.841], [4.717, 5.311, 10.668], [0.863, 1.164, 0.481], [7.101, 12.855, 3.537], [9.898, 2.481, 14.259], [12.479, 11.893, 8.494], [13.266, 2.108, 11.598], [5.011, 7.671, 2.369], [3.762, 1.462, 6.036], [13.489, 1.465, 7.792], [8.273, 8.719, 2.955], [11.804, 1.903, 5.874], [4.323, 11.829, 11.255], [1.072, 9.047, 1.874], [0.643, 4.944, 2.232], [5.014, 0.991, 11.955], [13.084, 3.528, 2.117], [2.703, 1.696, 2.07], [7.208, 9.237, 13.447], [11.408, 4.345, 0.535], [2.499, 2.394, 9.726]], "Sb": [[7.66, 5.128, 7.674], [1.195, 14.073, 10.077], [13.971, 10.032, 5.288], [3.251, 9.349, 11.074], [11.723, 0.037, 0.057], [0.997, 13.775, 5.477], [12.267, 5.516, 12.768], [1.488, 6.522, 8.443], [9.31, 13.21, 7.214], [13.122, 5.614, 6.053], [13.742, 8.336, 11.109], [9.942, 9.003, 13.967], [7.703, 12.459, 9.812], [9.347, 13.555, 1.718], [4.599, 5.69, 0.567], [0.02, 6.926, 3.929], [4.066, 12.625, 0.581], [5.643, 7.101, 8.756], [12.753, 11.662, 0.381], [10.883, 7.33, 5.406], [13.408, 0.855, 2.219], [6.809, 13.861, 5.992], [1.824, 11.237, 6.517], [2.942, 4.089, 3.202], [3.316, 8.793, 8.191], [9.804, 6.176, 1.609], [4.926, 12.789, 8.82], [9.537, 4.948, 4.253]], "Te": [[5.019, 1.224, 0.97], [7.284, 9.122, 9.79], [13.195, 8.286, 13.91], [5.691, 3.335, 5.454], [1.773, 6.52, 0.384], [7.266, 13.097, 14.139], [13.478, 8.758, 7.862], [13.747, 3.56, 9.409], [11.897, 14.438, 9.346], [10.264, 6.23, 8.282], [1.636, 6.326, 11.243], [0.296, 3.234, 13.396], [10.74, 3.041, 11.697], [3.72, 3.262, 12.295], [7.18, 4.153, 10.262], [10.362, 10.94, 2.169], [9.666, 6.804, 12.095], [9.686, 10.588, 6.316], [8.609, 0.373, 10.797], [0.109, 11.726, 2.546], [2.646, 10.083, 14.401], [5.783, 10.095, 6.22], [2.648, 6.966, 5.244], [5.431, 7.277, 12.858], [6.637, 6.683, 4.115], [5.06, 1.135, 9.285], [1.639, 3.136, 5.514], [6.298, 9.818, 1.39], [8.74, 2.014, 2.862], [7.696, 4.244, 14.289], [11.984, 7.843, 2.662], [9.528, 2.44, 7.21], [10.418, 11.26, 12.28], [3.591, 4.498, 8.273], [11.138, 14.014, 4.776]]}}, "run_times": ["melt and quench on a learned NEP in LAMMPS, and an anneal on PET-MAD-S 1.6, 6 runs (97 to 103 atoms): 801 to 1,514 s each on 4 vCPUs (AMD EPYC, Intel Xeon).", "r²SCAN+rVV10 relaxation in VASP, 6 runs (97 to 103 atoms): 591 to 2,098 s each on 16 vCPUs (AMD EPYC).", "a step, with no result, 4 runs: 130 to 212 s each on 16 vCPUs (AMD EPYC, Intel Xeon).", "r²SCAN+rVV10 elastic constants in VASP, 6 runs (97 to 103 atoms): 706 to 1,832 s each on 16 vCPUs (AMD EPYC, Intel Xeon).", "HSE06 levels in VASP, 4 runs (97 to 103 atoms): 156 to 372 s each on 16 vCPUs (AMD EPYC).", "r²SCAN optical spectrum in VASP, 4 runs (97 to 103 atoms): 479 to 891 s each on 16 vCPUs (AMD EPYC)."]}